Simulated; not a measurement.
{"material": "amorphous Ta₆₀Si₄₀", "nominal_atomic_percent": {"Si": 40, "Ta": 60}, "how_its_cells_were_made": "The learned potential PET-MAD-S 1.6 cooled 6 melts of about 100 atoms (starting temperature 2900 to 3500 K) at 31 to 38 K/ps, with its pressure corrected to DFT's, to 45% of their starting temperature, and then to 300 K in a few ps. VASP, in r²SCAN at one k-point, without spin, then relaxed each glass's atoms and volume at 0 K. So fast a quench leaves more disorder than a real glass has, and the composition may really crystallise or unmix.", "cell": "Number 6 of 6. One cell's values scatter about the glass's.", "atoms_in_the_cell": {"Si": 40, "Ta": 60}, "structure": {"method": "A learned potential's quench, relaxed in r²SCAN by VASP.", "cubic_cell_side_angstrom": 11.765, "positions_angstrom": {"Si": [[2.55, 2.09, 10.18], [3.51, 0.47, 6.28], [11.15, 3.53, 4.13], [5.27, 10.86, 5.06], [3.86, 6.17, 3.23], [5.99, 5.74, 5.04], [9.06, 7.75, 11.14], [9.89, 0.92, 0.64], [0.21, 10.89, 4.14], [3.49, 5.51, 11.25], [11.45, 7.52, 0.3], [10.6, 1.59, 8.43], [7.88, 9.51, 2.08], [6.52, 1.39, 10.52], [1.96, 0.84, 0.34], [1.42, 8.62, 8.85], [3.17, 6.56, 8.53], [8.45, 5.14, 1.72], [3.01, 8.8, 2.55], [7.8, 4.7, 9.77], [6.38, 1.64, 2.16], [1.34, 3.85, 6.52], [4.41, 4.02, 4.18], [11.58, 0.08, 6.48], [5.45, 3.87, 7.86], [8.32, 2.52, 5.53], [0.19, 11.16, 1.22], [7.67, 7.29, 5.84], [10.73, 3.17, 0.19], [6.84, 11.66, 8.45], [1.82, 7.32, 4.42], [10.11, 5.26, 8.59], [1.87, 10.66, 7.33], [11.01, 7.01, 4.15], [2.64, 2.22, 2.28], [6.87, 9.32, 4.17], [6.32, 5.55, 0.55], [6.13, 8.74, 9.07], [3.64, 10.14, 0.37], [9.62, 9.25, 7.29]], "Ta": [[8.11, 7.11, 8.72], [10.19, 10.01, 11.63], [2.98, 4.13, 8.77], [8.94, 0.6, 10.07], [4.43, 1.3, 3.85], [1.4, 1.55, 4.83], [5.61, 6.21, 9.82], [7.55, 11.66, 0.72], [7.75, 4.85, 6.97], [4.42, 4.03, 1.63], [2.38, 11.39, 2.43], [4.52, 7.44, 0.99], [10.05, 6.74, 6.55], [9.05, 2.53, 2.56], [5.16, 3.59, 10.61], [0.34, 8.79, 2.63], [6.78, 8.55, 11.63], [6.78, 7.05, 2.8], [5.3, 10.5, 2.34], [7.58, 0.18, 4.03], [8.99, 5.36, 4.3], [0.19, 3.63, 9.41], [1.23, 9.41, 11.37], [1.97, 6.49, 1.45], [11.38, 10.71, 8.76], [0.11, 1.87, 2.14], [2.72, 10.19, 4.76], [1.17, 6.29, 10.36], [1.9, 4.31, 3.6], [0.01, 1.03, 10.66], [10.32, 1.06, 4.57], [11.28, 5.15, 2.08], [5.56, 10.81, 10.55], [9.5, 7.55, 1.93], [7.09, 9.69, 6.67], [9.36, 9.04, 4.56], [10.5, 3.48, 6.69], [10.82, 7.9, 9.3], [2.67, 11.21, 9.82], [4.45, 1.21, 0.4], [0.15, 8.91, 6.09], [10.09, 5.43, 11.19], [9.85, 11.04, 2.58], [1.7, 3.68, 0.26], [4.57, 1.33, 8.73], [8.43, 9.82, 9.52], [0.79, 6.18, 7.52], [3.28, 5.63, 5.93], [9.0, 0.13, 6.97], [6.15, 1.27, 6.37], [4.57, 10.31, 7.63], [7.61, 3.17, 0.22], [3.81, 8.45, 10.08], [7.8, 2.44, 8.39], [2.81, 8.28, 6.74], [6.8, 3.63, 3.72], [5.41, 7.13, 7.22], [1.51, 1.53, 7.86], [4.72, 8.15, 4.68], [3.67, 2.88, 6.23]]}}, "density": {"method": "The volume that VASP's r²SCAN gave after the learned potential's quench.", "known_error": "Against 31 measured amorphous metals it was 3% high on average, and its root-mean-square error in a change was 9%.", "g_per_cm3": 12.2}, "resistivity": {"method": "Calculated by the Kubo–Greenwood formula, in r²SCAN without spin, by our plane-wave PAW DFT code, at 500 eV on a shifted 3×3×3 mesh. The formula's delta function is broadened to a half-width of 0.1 eV at 1/e of its height. The conductivity is averaged over the axes. The structure is VASP's relaxed one, with no thermal motion, so the temperature enters only by the Fermi function. Spin–orbit coupling, localisation beyond the cell, and a real sample's impurities, voids and surfaces are left out.", "known_error": "It narrowly missed our bar on 93 measured amorphous metals with under 40% of Mn, Fe and Co. It was about 10% low on average, and the root-mean-square error of the logarithm was 26% (32% among films), against 53% for one constant. By a split made afterwards, the 71 that are based on transition metals give 21% against 28%, with 83% of clearly different pairs in the right order, where our bar is 85%. All ten that measure over 300 µΩ cm came out at 0.4 to 0.7 of that. Only one of the 93 held nitrogen, and none was a boride or phosphide of an early transition metal.", "cautions": ["Some of these results are doubtful; see the notes after them."], "at_300_k_microohm_cm": 207.0, "at_other_broadenings_microohm_cm": {"0.05 eV": 216.0, "0.2 eV": 193.0, "0.4 eV": 182.0}, "notes_on_the_results": {"cautions": ["In this cell, the program found no broadening at which the conductivity is level at 300 K.", "The ten checked alloys that were calculated at over 200 µΩ cm came out at 0.5 to 1.4 of their measured values, and mostly too low."]}}, "density_of_states": {"method": "Our sums over the same levels, in r²SCAN without spin, by our plane-wave PAW DFT code, each broadened by exp(−x²/s²) with s = 0.15 eV, and counting both spins.", "known_error": "It wasn't checked against measurements. A measured Sommerfeld coefficient is larger than the bare one, by the electrons' coupling to vibrations and spins.", "at_the_fermi_level_per_ev_and_atom": 0.45}, "run_times": ["r²SCAN ground state and Kubo–Greenwood sums in our DFT code (100 atoms): 178 s on 16 vCPUs (AMD EPYC)."]}